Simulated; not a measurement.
{"formula": "TbTiGe", "space_group": "I4/mmm", "property": "phonon-limited electrical resistivity", "method": {"name": "Harmonic phonons and their coupling to each spin's electrons by linear response in PBEsol, without spin–orbit coupling, and then the Boltzmann equation with the spins held in the ground state's order, whose result our own script scales to the converged plasma energies", "program": "our DFT code", "known_error": "It leaves out magnons and disorder of the spins, and in our tests it gave 0.24 to 0.79 times the measured resistivities of seven magnets that are ordered at 300 K, and Fe's current a polarisation of 21%, against 77% measured in a film (arXiv:2412.20531), but no crystal in those tests has 4f moments. Those tests had a wider smearing, of Methfessel and Paxton's kind, than this run, whose Gaussian of 0.05 eV we haven't tested against measurements."}, "notes": ["The mesh of phonons stands for a supercell 11 Å wide.", "The current is shared between the spins by Ziman's formula, as if only phonons scattered, and no collision flipped a spin.", "Magnons and disorder of the spins are left out. They add to the resistivity and mix the two spins' currents, the more so the nearer the ordering temperature is, which isn't calculated here. The 4f electrons of Tb are held in the core, so their moments neither scatter the carriers here nor count in telling which spin is the majority.", "A magnet's phonons are interpolated plainly, with no correction from the mesh for the Fermi surface, which can put λ a fifth or more off.", "These numbers are for spins that are held in order, which can itself make directions differ. If the real crystal orders only below 300 K, or not at all, then at 300 K its current isn't polarised, and any disordered moments may scatter more than the phonons do.", "It's in PBEsol since we don't run r²SCAN's linear response on magnets.", "The remaining notes are on the crystal's structure and ground state.", "Tb is calculated as trivalent, with its 4f electrons held in the core, so their moment and levels are left out. Its PAW file is pslibrary's, regenerated with an added f projector that was set by agreement with VASP.", "r²SCAN can give a metal moments that are too large, or that the real one lacks, and can choose the wrong order."], "caution": "Some of these results are doubtful; see the notes after them.", "values": {"resistivity_300K_microohm_cm": 75, "resistivity_by_axis_300K_microohm_cm": {"a": 72, "c": 83}, "current_weighted_mean_free_path_300K_nm": 2.7, "currents_spin_polarisation_towards_the_majority_percent": 39, "largest_size_of_that_polarisation_along_any_direction_percent": 44, "carriers_by_spin": {"majority": {"plasma_energy_eV": 2.4, "states_at_fermi_level_per_eV_per_atom": 0.4, "electron_phonon_coupling_lambda": 0.53, "transport_electron_phonon_coupling": 0.54}, "minority": {"plasma_energy_eV": 1.8, "states_at_fermi_level_per_eV_per_atom": 0.65, "electron_phonon_coupling_lambda": 0.63, "transport_electron_phonon_coupling": 0.7}}}, "structure": {"cell": {"a": 4.062, "c": 15.448}, "sites": [["Tb", "4e", 0, 0, 0.1744], ["Ti", "4c", 0, 0.5, 0], ["Ge", "4e", 0, 0, 0.3779]], "relaxed_in": "r²SCAN", "starting_structure": "a calculated one from the Materials Project"}, "measured": ["The measured Curie temperature of its Tb atoms is 300 K, by magnetisation and specific heat measurements (Tencé et al., Journal of Physics Condensed Matter, 2012). The calculation holds the 4f electrons of Tb in the core, and so leaves out their moments."], "ground_state": {"method": "r²SCAN", "program": "our DFT code", "energy_above_hull_meV_per_atom": 0, "magnetic_order_without_4f_moments": "ferromagnetic"}, "notes_on_the_results": {"notes": ["The values aren't for the structure given, but for the one to which it relaxes again in PBEsol, where its volume is 3.7% smaller. The moments within its atoms' spheres are 38% below the ground state's, and its net moment is 1.35 μB per formula unit, against the ground state's 1.89.", "The resistivity that is given without an axis is the inverse of the conductivity's mean over directions, any mean free path is a mean too, and each plasma energy a root mean square. The mean free path is so short that a real crystal's resistivity would begin to saturate.", "Any mean free path isn't scaled to the converged plasma energies, and its convergence wasn't checked. With an eighth of the points on the mesh for the Fermi surface, the resistivity differs by up to 4%. For any spin that carries much of the current, the full mesh's density of states is within 3% of the converged one. The phonons' own mesh wasn't refined. The phonons were calculated directly at none of the wavevectors that would double the primitive cell, so an instability there could be missed."]}, "run_times": {"this_property": ["Our DFT code, PBEsol single point, 2 runs (6 atoms, spin-polarised): 4 s (64 k-points) and 44 s (800 k-points) on 4 vCPUs.", "Our DFT code, PBEsol relaxation (6 atoms, 400 k-points, spin-polarised, 5 steps): 80 s on 4 vCPUs (Intel Xeon).", "Our DFT code, PBEsol DFPT electron–phonon coupling with its ground state and Boltzmann resistivity (6 atoms, 1,125 k-points, 9-point q-mesh, 4,608-point fine k- and q-mesh, spin-polarised): 58 min on 60 vCPUs (Intel Xeon).", "Together these used 59 vCPU-hours."]}}